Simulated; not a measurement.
{"formula": "C32H32N6O2", "space_group": "P-1", "property": "refractive index and optical absorption", "method": {"name": "r²SCAN+rVV10 by independent particles, moved to HSE06's gap, without excitons, local fields, phonons or spin–orbit coupling", "program": "dft", "known_error": "In our tests on three crystals of molecules or rare-gas atoms the refractive index was 6 to 9% too high, partly because their relaxed cells are denser than the measured ones."}, "notes": ["Local fields, which are strong in a molecule or a molecular ion, would lower the index most along its bonds, and can halve the birefringence, though they hardly changed a carbonate's.", "The onsets rest on HSE06's gap, which is too narrow in such crystals, and leave out excitons, which lower a real edge and so take back much of that error, or reverse it. In our two tests, that gap lay 0.3 and 0.4 eV above the measured edge of absorption.", "Coordinates of k are in the reciprocal axes of the conventional cell.", "The remaining notes are on the crystal's structure and ground state.", "In a crystal of molecules, the gap in r²SCAN+rVV10 was typically 35 to 45% narrower than by G₀W₀ in our tests."], "caution": "The crystal's structure or ground state is in some doubt; see the notes after the results.", "structure": {"cell": {"a": 8.166, "b": 9.196, "c": 9.521, "alpha": 89.04, "beta": 69.04, "gamma": 80.92}, "sites": [["C", "2i", -0.0372, 0.238, 0.1754], ["C", "2i", -0.0172, 0.1499, 0.4673], ["C", "2i", -0.032, 0.306, 0.4189], ["C", "2i", 0.0895, 0.1679, 1.0271], ["C", "2i", 0.1658, 0.9194, 0.4756], ["C", "2i", 0.1516, 0.0679, 0.4424], ["C", "2i", 0.0948, 0.4485, 0.1986], ["C", "2i", 0.1781, 0.1604, 0.7701], ["C", "2i", 0.2239, 0.0513, 0.0227], ["C", "2i", 0.2567, 0.4904, 0.2182], ["C", "2i", 0.3153, 0.0447, 0.7543], ["C", "2i", 0.3142, 0.6223, 0.1626], ["C", "2i", 0.3383, 0.9886, 0.8841], ["C", "2i", 0.4452, 0.4402, 0.7482], ["C", "2i", 0.4659, 0.6565, 0.1786], ["C", "2i", 0.5125, 0.5677, 0.6952], ["H", "2i", 0.1001, 0.8476, 0.7548], ["H", "2i", -0.0187, 0.5382, 0.2484], ["H", "2i", 0.142, 0.6833, 0.8448], ["H", "2i", 0.036, 0.3711, 0.4692], ["H", "2i", 0.1728, 0.6409, 0.5428], ["H", "2i", 0.1566, 0.2066, 0.6712], ["H", "2i", 0.1176, 0.447, 0.078], ["H", "2i", 0.2969, 0.8574, 0.4575], ["H", "2i", 0.2383, 0.6946, 0.1085], ["H", "2i", 0.2363, 1.0126, 0.1274], ["H", "2i", 0.2895, 0.2273, 0.3516], ["H", "2i", 0.3267, 0.4167, 0.7327], ["H", "2i", 0.4032, 0, 0.644], ["H", "2i", 0.4489, 0.6467, 0.6367], ["H", "2i", 0.4451, 0.8984, 0.8754], ["H", "2i", 0.5147, 0.7576, 0.1358], ["O", "2i", 0.3027, 0.1272, 0.3933], ["N", "2i", 0.0669, 0.222, 0.9031], ["N", "2i", 0.0559, 0.3062, 0.2552], ["N", "2i", 0.3424, 0.3976, 0.2878]], "relaxed_in": "r²SCAN+rVV10", "starting_structure": "a measured one from the Crystallography Open Database"}, "values": {"refractive_index_at_long_wavelengths": 1.75, "electronic_permittivity": 3.07, "refractive_index_at_589_nm": 1.8, "refractive_index_at_589_nm_by_polarisation": {"at 36° from c": 1.7, "at 37° from a": 1.8, "at 52° from b": 1.88}, "birefringence_at_long_wavelengths": 0.159, "birefringence_at_589_nm": 0.176, "abbe_number": 23, "onset_of_direct_absorption_at_1_per_μm_eV": 3.56, "onset_above_band_gap_eV": 0.02, "onset_of_direct_absorption_at_10_per_μm_eV": 4.31, "direct_absorption_at_589_nm_per_μm": 0, "efficiency_of_an_ideal_solar_cell_0.5_μm_thick_by_direct_absorption_percent": 0.9}, "ground_state": {"method": "r²SCAN+rVV10", "program": "dft", "energy_above_hull_meV_per_atom": 197, "magnetic_order": "none"}, "notes_on_the_results": {"notes": ["Every transition is moved up by 0.86 eV, which makes the least direct gap 3.56 eV, as in HSE06. That is also its band gap, to within 0.02 eV.", "The transition across r²SCAN+rVV10's least direct gap, at the zone-boundary point k = (0, 0.5, −0.5), is weak: its Kane energy 2|p|²/m is 0.09 eV, as a mean over polarisations. The first transition at that point whose mean Kane energy is 1 eV or more lies 1.81 eV higher.", "Some polarisation reaches 1 per μm at 3.56 eV, and each has done so by 3.87 eV. But they don't all reach it at once until 4.27 eV.", "Up to 11 eV, the mean ε₂, smoothed by 0.1 eV, has peaks of 1.2 at 4.7 eV, 4.3 at 6.1 eV and 4.6 at 6.7 eV.", "The remaining notes are on the crystal's structure and ground state.", "The crystal's relaxation moved far from the starting structure.", "Its volume ends 5% smaller than in the measured structure from which it began. The calculation leaves out thermal and zero-point expansion."]}, "run_times": {"this_property": ["HSE06 single point with band energies (72 atoms, 18 k-points, bands at 7 k-points): 66 s on 32 vCPUs (Intel Xeon).", "r²SCAN+rVV10 single point with independent-particle optics (72 atoms, 36 k-points, 266 bands, k·p interpolation between the k-points): 82 s on 16 vCPUs (Intel Xeon).", "r²SCAN+rVV10 single point with independent-particle optics (72 atoms, 36 k-points, 1 k-point for the optics, 99 empty bands): 52 s on 16 vCPUs (Intel Xeon).", "Together these used 71 vCPU-minutes."]}}